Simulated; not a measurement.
{"pair": "Ar–Rb", "atomic_numbers": [18, 37], "series": ["Short-range repulsion between Ar and another atom", "Short-range repulsion between Rb and another atom"], "about": "The energy of two neutral atoms as they're pushed together, over that of the separate atoms in the same method. It sets how an ion scatters and slows in plasma etching, sputtering and implantation. Each value is that of the lowest electronic state found with the nuclei at rest. A real collision can be too fast to stay in that state, and can eject electrons, and in a solid the neighbours change the last few eV.", "method": "All-electron calculations in PySCF, spin-unrestricted, with scalar relativity (spin-free X2C), Gaussian nuclei, density fitting and no spin–orbit coupling. The basis is Dyall's uncontracted all-electron triple-zeta one, to which we added even-tempered diffuse functions, and d and f functions in its gaps. It has no counterpoise correction. Of the functionals, r²SCAN is the main one, and only ωB97M-V has a term for dispersion.", "search": "At each distance r²SCAN searched the spins and the numbers of filled σ, π, δ and φ orbitals, in the like double-zeta basis, with real orbitals and the symmetry C2v. It moved one electron at a time, tried the neighbouring distances' configurations and orbitals, and tried opposite spins on the two atoms. The other methods ranked up to twelve of its configurations within 2 eV of its lowest, in that basis. Its own lowest few and each of theirs were then run in the triple-zeta basis, where each method gives its lowest. They all start from r²SCAN's orbitals, so they can miss a state that it puts higher or lacks, as where Hartree–Fock would part the two spins further, or slide into another of the same symmetry. No solution's stability was tested, so one may be a saddle point, and too high. For each free atom, up to eight within 2 eV were run in every method. A d-block atom was also run from every high-spin filling of its s and d orbitals, and of their hybrids. Under about 100 eV, Hartree–Fock then made a like search of its own for the pair, and gives the lower of its two results. MP2 and CCSD(T) weren't run on that search's states.", "correlated_methods": "CCSD(T) is unrestricted MP2 in the triple-zeta basis, plus the difference between CCSD(T) and MP2 in the double-zeta one, without its highest empty orbitals. For the pair it's the lowest over the configurations that are lowest in r²SCAN, ωB97M-V or MP2. A run with an amplitude over 0.6 has broken down, and isn't counted, for the pair or for an atom. CCSD(T) also needs the same Hartree–Fock determinant in both bases. So under 100 eV it isn't given where a jump in the difference between their MP2 correlation energies suggests otherwise, as at about 0.2% of points. MP2 and CCSD(T) correlate the outer 27 of the 55 electrons, and are given only at distances where a gap still lies between those and the rest. In MP2 tests of four heavy pairs that freeze shallow shells, that raised the repulsion by up to 4% at 20 to 110 eV, and by up to 16% at a few eV.", "formulas": "ZBL, Kr–C and Molière aren't calculations of this pair. They're the general screened Coulomb formulas that simulators of sputtering and implantation use, with the last two on Firsov's screening length, as in SDTrimSP's manual (Mutzke et al., report IPP 2019-02).", "numerical_checks": "A sample of 89 pairs was searched again, about twice as widely. Atoms with open d shells are the hardest to search, and there is one such atom in 39 of those pairs, and two in 14. Of the sample's 1845 distances, the second search was over 0.05 eV lower at 5 (at worst by 0.08 eV, for Mg–La at 2.2 Å, or 4% of its energy of 2.11 eV), and the first at 4 (at worst by 0.12 eV, for Br–Zr at 2 Å, or 7.1% of its energy of -1.67 eV). At 24 test geometries of 12 pairs, a much finer grid, exact integrals on the same density, and dropping fewer nearly dependent functions each moved r²SCAN's repulsion by at most 0.004 eV, and at most 0.7%.", "lab_check": "This sort of pair hasn't been checked against measurements, which we have only for pairs of noble gases. Pairs of noble gases missed our check against 26 curves of 14 pairs, which were fitted to the scattering of fast beams between 1954 and 1974, and mostly come from one review (Leonas, Sov. Phys. Usp. 15, 266 (1973)). At the middles of those curves, from 0.4 to 78 eV, r²SCAN's closest approach is off by a mean 5.4% (the mark was 5%, the signed mean is +3.7% and the worst 13%), CCSD(T)'s by 5.4% and the ZBL formula's by 9.7%. In its changes between pairs, of a mean 0.61 Å, r²SCAN is off by 21% (the mark was a third), with the right sign in 219 of the 222 over 0.1 Å.", "free_atoms_in_r²SCAN": {"Ar": {"spin": 0, "highest_filled_level_eV": -10.71}, "Rb": {"spin": 1, "highest_filled_level_eV": -2.49}}, "energies_eV": [{"distance_Å": 0.2, "r²SCAN": 12075.8, "LDA": 12053.3, "PBE0": 12071.7, "ωB97M-V": 12077.6, "Hartree–Fock": 12091.3, "ZBL": 11890.3, "Kr–C": 11807.6, "Molière": 11467.9}, {"distance_Å": 0.25, "r²SCAN": 7386.5, "LDA": 7369.0, "PBE0": 7383.4, "ωB97M-V": 7388.2, "Hartree–Fock": 7397.4, "ZBL": 7332.8, "Kr–C": 7354.2, "Molière": 7297.7}, {"distance_Å": 0.3, "r²SCAN": 4824.6, "LDA": 4809.9, "PBE0": 4822.1, "ωB97M-V": 4826.2, "Hartree–Fock": 4833.8, "ZBL": 4786.3, "Kr–C": 4847.0, "Molière": 4959.5}, {"distance_Å": 0.35, "r²SCAN": 3342.1, "LDA": 3328.9, "PBE0": 3340.0, "ωB97M-V": 3343.6, "Hartree–Fock": 3351.1, "ZBL": 3258.7, "Kr–C": 3325.1, "Molière": 3528.4}, {"distance_Å": 0.4, "r²SCAN": 2415.4, "LDA": 2403.3, "PBE0": 2414.0, "ωB97M-V": 2417.1, "Hartree–Fock": 2426.7, "MP2": 2422.7, "CCSD(T)": 2423.5, "ZBL": 2292.9, "Kr–C": 2351.5, "Molière": 2593.4}, {"distance_Å": 0.45, "r²SCAN": 1742.9, "LDA": 1733.3, "PBE0": 1741.7, "ωB97M-V": 1744.1, "Hartree–Fock": 1751.1, "MP2": 1747.0, "CCSD(T)": 1747.9, "ZBL": 1656.7, "Kr–C": 1703.8, "Molière": 1951.9}, {"distance_Å": 0.5, "r²SCAN": 1267.3, "LDA": 1259.5, "PBE0": 1266.5, "ωB97M-V": 1268.5, "Hartree–Fock": 1274.1, "MP2": 1270.1, "CCSD(T)": 1270.9, "ZBL": 1223.5, "Kr–C": 1259.6, "Molière": 1495.3}, {"distance_Å": 0.6, "r²SCAN": 727.8, "LDA": 721.9, "PBE0": 727.5, "ωB97M-V": 729.1, "Hartree–Fock": 734.0, "MP2": 729.6, "CCSD(T)": 730.4, "ZBL": 702.4, "Kr–C": 722.7, "Molière": 910.8}, {"distance_Å": 0.7, "r²SCAN": 458.3, "LDA": 453.7, "PBE0": 458.3, "ωB97M-V": 459.8, "Hartree–Fock": 464.6, "MP2": 459.9, "CCSD(T)": 460.8, "ZBL": 424.8, "Kr–C": 436.3, "Molière": 574.0}, {"distance_Å": 0.8, "r²SCAN": 304.5, "LDA": 300.4, "PBE0": 304.5, "ωB97M-V": 305.8, "Hartree–Fock": 311.0, "MP2": 305.9, "CCSD(T)": 306.8, "ZBL": 267.0, "Kr–C": 273.8, "Molière": 370.1}, {"distance_Å": 0.9, "r²SCAN": 206.3, "LDA": 202.5, "PBE0": 206.2, "ωB97M-V": 207.4, "Hartree–Fock": 212.4, "MP2": 207.4, "CCSD(T)": 208.3, "ZBL": 173.0, "Kr–C": 177.0, "Molière": 242.7}, {"distance_Å": 1.0, "r²SCAN": 139.9, "LDA": 136.7, "PBE0": 139.9, "ωB97M-V": 141.2, "Hartree–Fock": 145.2, "MP2": 141.0, "CCSD(T)": 141.7, "ZBL": 114.8, "Kr–C": 117.1, "Molière": 161.2}, {"distance_Å": 1.1, "r²SCAN": 96.48, "LDA": 93.84, "PBE0": 96.51, "ωB97M-V": 97.64, "Hartree–Fock": 101.2, "MP2": 97.55, "CCSD(T)": 97.98, "ZBL": 77.72, "Kr–C": 78.83, "Molière": 108.1}, {"distance_Å": 1.2, "r²SCAN": 68.86, "LDA": 66.26, "PBE0": 68.75, "ωB97M-V": 69.51, "Hartree–Fock": 72.92, "MP2": 69.55, "CCSD(T)": 69.86, "ZBL": 53.59, "Kr–C": 53.81, "Molière": 73.17}, {"distance_Å": 1.3, "r²SCAN": 50.14, "LDA": 47.77, "PBE0": 49.91, "ωB97M-V": 50.55, "Hartree–Fock": 53.64, "MP2": 50.72, "CCSD(T)": 50.88, "ZBL": 37.55, "Kr–C": 37.14, "Molière": 49.85}, {"distance_Å": 1.4, "r²SCAN": 37.02, "LDA": 35.03, "PBE0": 36.86, "ωB97M-V": 37.45, "Hartree–Fock": 40.24, "MP2": 37.56, "CCSD(T)": 37.83, "ZBL": 26.7, "Kr–C": 25.86, "Molière": 34.17}, {"distance_Å": 1.5, "r²SCAN": 27.17, "LDA": 25.48, "PBE0": 27.05, "ωB97M-V": 27.67, "Hartree–Fock": 30.0, "MP2": 27.62, "CCSD(T)": 27.92, "ZBL": 19.25, "Kr–C": 18.13, "Molière": 23.54}, {"distance_Å": 1.6, "r²SCAN": 19.96, "LDA": 18.5, "PBE0": 19.83, "ωB97M-V": 20.35, "Hartree–Fock": 22.26, "MP2": 20.32, "CCSD(T)": 20.56, "ZBL": 14.05, "Kr–C": 12.79, "Molière": 16.29}, {"distance_Å": 1.8, "r²SCAN": 10.66, "LDA": 9.594, "PBE0": 10.55, "ωB97M-V": 10.87, "Hartree–Fock": 12.12, "MP2": 10.84, "CCSD(T)": 11.0, "ZBL": 7.741, "Kr–C": 6.451, "Molière": 7.889}, {"distance_Å": 2.0, "r²SCAN": 5.565, "LDA": 4.811, "PBE0": 5.495, "ωB97M-V": 5.676, "Hartree–Fock": 6.476, "MP2": 5.638, "CCSD(T)": 5.742, "ZBL": 4.434, "Kr–C": 3.301, "Molière": 3.869}, {"distance_Å": 2.2, "r²SCAN": 2.844, "LDA": 2.319, "PBE0": 2.812, "ωB97M-V": 2.902, "Hartree–Fock": 3.42, "MP2": 2.868, "CCSD(T)": 2.933, "ZBL": 2.622, "Kr–C": 1.708, "Molière": 1.916}, {"distance_Å": 2.4, "r²SCAN": 1.43, "LDA": 1.069, "PBE0": 1.427, "ωB97M-V": 1.46, "Hartree–Fock": 1.806, "MP2": 1.438, "CCSD(T)": 1.478, "ZBL": 1.591, "Kr–C": 0.892, "Molière": 0.957}, {"distance_Å": 2.6, "r²SCAN": 0.714, "LDA": 0.464, "PBE0": 0.727, "ωB97M-V": 0.729, "Hartree–Fock": 0.969, "MP2": 0.721, "CCSD(T)": 0.744, "ZBL": 0.985, "Kr–C": 0.469, "Molière": 0.481}, {"distance_Å": 2.8, "r²SCAN": 0.36, "LDA": 0.184, "PBE0": 0.38, "ωB97M-V": 0.368, "Hartree–Fock": 0.542, "MP2": 0.369, "CCSD(T)": 0.381, "ZBL": 0.619, "Kr–C": 0.248, "Molière": 0.243}, {"distance_Å": 3.0, "r²SCAN": 0.187, "LDA": 0.058, "PBE0": 0.207, "ωB97M-V": 0.194, "Hartree–Fock": 0.323, "MP2": 0.198, "CCSD(T)": 0.203, "ZBL": 0.394, "Kr–C": 0.132, "Molière": 0.124}, {"distance_Å": 3.25, "r²SCAN": 0.09, "LDA": -0.003, "PBE0": 0.106, "ωB97M-V": 0.096, "Hartree–Fock": 0.191, "MP2": 0.101, "CCSD(T)": 0.102, "ZBL": 0.227, "Kr–C": 0.06, "Molière": 0.054}, {"distance_Å": 3.5, "r²SCAN": 0.05, "LDA": -0.024, "PBE0": 0.059, "ωB97M-V": 0.056, "Hartree–Fock": 0.127, "MP2": 0.058, "CCSD(T)": 0.057, "ZBL": 0.133, "Kr–C": 0.028, "Molière": 0.023}], "closest_approach": {"about": "The turning point of a head-on collision with that energy in the centre-of-mass frame, by interpolating each method's energies.", "values": [{"energy_eV": 1, "distance_Å": {"r²SCAN": 2.503, "LDA": 2.417, "PBE0": 2.505, "ωB97M-V": 2.509, "Hartree–Fock": 2.59, "MP2": 2.505, "CCSD(T)": 2.513, "ZBL": 2.594, "Kr–C": 2.365, "Molière": 2.387}, "formulas'_errors_in_%_of_r²SCAN's_distance": {"ZBL": 3.6, "Kr–C": -5.5, "Molière": -4.6}, "of_the_methods_but_Hartree–Fock": {"spread_in_%_of_r²SCAN's_distance": 3.9, "against_ZBL": "all stop the atoms closer together"}}, {"energy_eV": 3, "distance_Å": {"r²SCAN": 2.184, "LDA": 2.131, "PBE0": 2.181, "ωB97M-V": 2.19, "Hartree–Fock": 2.241, "MP2": 2.187, "CCSD(T)": 2.193, "ZBL": 2.148, "Kr–C": 2.029, "Molière": 2.072}, "formulas'_errors_in_%_of_r²SCAN's_distance": {"ZBL": -1.7, "Kr–C": -7.1, "Molière": -5.1}, "of_the_methods_but_Hartree–Fock": {"spread_in_%_of_r²SCAN's_distance": 2.9, "against_ZBL": "they disagree on the sign"}}, {"energy_eV": 10, "distance_Å": {"r²SCAN": 1.82, "LDA": 1.788, "PBE0": 1.817, "ωB97M-V": 1.826, "Hartree–Fock": 1.862, "MP2": 1.825, "CCSD(T)": 1.83, "ZBL": 1.712, "Kr–C": 1.671, "Molière": 1.734}, "formulas'_errors_in_%_of_r²SCAN's_distance": {"ZBL": -5.9, "Kr–C": -8.2, "Molière": -4.7}, "of_the_methods_but_Hartree–Fock": {"spread_in_%_of_r²SCAN's_distance": 2.3, "against_ZBL": "all stop the atoms farther apart"}}, {"energy_eV": 30, "distance_Å": {"r²SCAN": 1.468, "LDA": 1.449, "PBE0": 1.467, "ωB97M-V": 1.473, "Hartree–Fock": 1.5, "MP2": 1.473, "CCSD(T)": 1.476, "ZBL": 1.365, "Kr–C": 1.359, "Molière": 1.435}, "formulas'_errors_in_%_of_r²SCAN's_distance": {"ZBL": -7.0, "Kr–C": -7.4, "Molière": -2.3}, "of_the_methods_but_Hartree–Fock": {"spread_in_%_of_r²SCAN's_distance": 1.9, "against_ZBL": "all stop the atoms farther apart"}}, {"energy_eV": 100, "distance_Å": {"r²SCAN": 1.09, "LDA": 1.083, "PBE0": 1.09, "ωB97M-V": 1.093, "Hartree–Fock": 1.103, "MP2": 1.093, "CCSD(T)": 1.094, "ZBL": 1.035, "Kr–C": 1.039, "Molière": 1.12}, "formulas'_errors_in_%_of_r²SCAN's_distance": {"ZBL": -5.1, "Kr–C": -4.6, "Molière": 2.7}, "of_the_methods_but_Hartree–Fock": {"spread_in_%_of_r²SCAN's_distance": 1.1, "against_ZBL": "all stop the atoms farther apart"}}, {"energy_eV": 300, "distance_Å": {"r²SCAN": 0.804, "LDA": 0.8, "PBE0": 0.804, "ωB97M-V": 0.805, "Hartree–Fock": 0.809, "MP2": 0.805, "CCSD(T)": 0.806, "ZBL": 0.774, "Kr–C": 0.78, "Molière": 0.849}, "formulas'_errors_in_%_of_r²SCAN's_distance": {"ZBL": -3.7, "Kr–C": -3.0, "Molière": 5.7}, "of_the_methods_but_Hartree–Fock": {"spread_in_%_of_r²SCAN's_distance": 0.7, "against_ZBL": "all stop the atoms farther apart"}}, {"energy_eV": 1000, "distance_Å": {"r²SCAN": 0.54, "LDA": 0.539, "PBE0": 0.54, "ωB97M-V": 0.541, "Hartree–Fock": 0.542, "MP2": 0.541, "CCSD(T)": 0.541, "ZBL": 0.535, "Kr–C": 0.54, "Molière": 0.581}, "formulas'_errors_in_%_of_r²SCAN's_distance": {"ZBL": -1.0, "Kr–C": 0.0, "Molière": 7.4}, "of_the_methods_but_Hartree–Fock": {"spread_in_%_of_r²SCAN's_distance": 0.3, "against_ZBL": "all stop the atoms farther apart"}}, {"energy_eV": 3000, "distance_Å": {"r²SCAN": 0.3662, "LDA": 0.3656, "PBE0": 0.3661, "ωB97M-V": 0.3663, "Hartree–Fock": 0.3667, "ZBL": 0.3614, "Kr–C": 0.3644, "Molière": 0.3758}, "formulas'_errors_in_%_of_r²SCAN's_distance": {"ZBL": -1.3, "Kr–C": -0.5, "Molière": 2.6}, "of_the_methods_but_Hartree–Fock": {"spread_in_%_of_r²SCAN's_distance": 0.2, "against_ZBL": "all stop the atoms farther apart"}}]}, "momentum_transfer_cross_section": {"about": "The classical scattering integral of 1 − cos θ over the impact area, at that energy in the centre-of-mass frame, by our own quadrature. A calculated curve counts only where it's positive, so the pair's attraction is left out. The nuclear stopping is the energy that the moving atom loses to one at rest, integrated over the impact area, and so is that area times half its loss in a head-on collision. It's for the elements' mean masses, and leaves out electronic stopping.", "values": [{"energy_eV": 100, "area_Å²": {"r²SCAN": 4.54, "LDA": 4.45, "PBE0": 4.53, "ωB97M-V": 4.56, "Hartree–Fock": 4.68, "MP2": 4.56, "CCSD(T)": 4.57, "ZBL": 3.99, "Kr–C": 4.02, "Molière": 4.6}, "formulas'_errors_in_%_of_r²SCAN's_area": {"ZBL": -12.0, "Kr–C": -11.3, "Molière": 1.5}, "nuclear_stopping": {"Ar on Rb": {"energy_in_the_laboratory_eV": 147, "eV_Å²": {"r²SCAN": 289.0, "ZBL": 254.0}}, "Rb on Ar": {"energy_in_the_laboratory_eV": 314, "eV_Å²": {"r²SCAN": 618.0, "ZBL": 544.0}}}}, {"energy_eV": 300, "area_Å²": {"r²SCAN": 2.54, "LDA": 2.51, "PBE0": 2.54, "ωB97M-V": 2.55, "Hartree–Fock": 2.58, "MP2": 2.55, "CCSD(T)": 2.55, "ZBL": 2.31, "Kr–C": 2.34, "Molière": 2.76}, "formulas'_errors_in_%_of_r²SCAN's_area": {"ZBL": -9.1, "Kr–C": -7.8, "Molière": 8.8}, "nuclear_stopping": {"Ar on Rb": {"energy_in_the_laboratory_eV": 440, "eV_Å²": {"r²SCAN": 485.0, "ZBL": 441.0}}, "Rb on Ar": {"energy_in_the_laboratory_eV": 942, "eV_Å²": {"r²SCAN": 1040.0, "ZBL": 944.0}}}}, {"energy_eV": 1000, "area_Å²": {"r²SCAN": 1.19, "LDA": 1.19, "PBE0": 1.19, "ωB97M-V": 1.2, "Hartree–Fock": 1.2, "MP2": 1.2, "CCSD(T)": 1.2, "ZBL": 1.15, "Kr–C": 1.17, "Molière": 1.38}, "formulas'_errors_in_%_of_r²SCAN's_area": {"ZBL": -3.5, "Kr–C": -1.7, "Molière": 15.8}, "nuclear_stopping": {"Ar on Rb": {"energy_in_the_laboratory_eV": 1467, "eV_Å²": {"r²SCAN": 761.0, "ZBL": 734.0}}, "Rb on Ar": {"energy_in_the_laboratory_eV": 3139, "eV_Å²": {"r²SCAN": 1630.0, "ZBL": 1570.0}}}}, {"energy_eV": 3000, "area_Å²": {"r²SCAN": 0.57, "LDA": 0.568, "PBE0": 0.57, "ωB97M-V": 0.571, "Hartree–Fock": 0.572, "ZBL": 0.553, "Kr–C": 0.564, "Molière": 0.628}, "formulas'_errors_in_%_of_r²SCAN's_area": {"ZBL": -3.1, "Kr–C": -1.1, "Molière": 10.0}, "nuclear_stopping": {"Ar on Rb": {"energy_in_the_laboratory_eV": 4402, "eV_Å²": {"r²SCAN": 1090.0, "ZBL": 1060.0}}, "Rb on Ar": {"energy_in_the_laboratory_eV": 9418, "eV_Å²": {"r²SCAN": 2330.0, "ZBL": 2260.0}}}}]}, "electronic_states": {"about": "In r²SCAN. The screening is the energy as a share of the bare nuclei's repulsion. The spin is the excess of electrons with one spin over those with the other, or 2S. Where S² is well over S(S + 1), the determinant mixes several spin states, and its spin needn't be the true ground state's. Other methods' spins are given where their lowest configuration's differs. A dipole is positive if the second atom's end is. The next configuration's energy is over the lowest's, and is given only where one that was run lies within 1 eV. It has to differ in its numbers of σ, π, δ or φ electrons, or of doubly filled orbitals.", "values": [{"distance_Å": 0.2, "screening": 0.252, "electrons": "23 σ, 24 π, 8 δ", "spin": 1, "S²": 0.75, "highest_filled_level_eV": -3.0, "dipole_D": 1.32, "starts_tried": 5}, {"distance_Å": 0.25, "screening": 0.193, "electrons": "23 σ, 24 π, 8 δ", "spin": 1, "S²": 0.75, "highest_filled_level_eV": -3.07, "dipole_D": 0.88, "starts_tried": 6}, {"distance_Å": 0.3, "screening": 0.151, "electrons": "23 σ, 24 π, 8 δ", "spin": 1, "S²": 0.75, "highest_filled_level_eV": -2.87, "dipole_D": 0.55, "starts_tried": 6}, {"distance_Å": 0.35, "screening": 0.122, "electrons": "23 σ, 24 π, 8 δ", "spin": 1, "S²": 0.75, "highest_filled_level_eV": -2.7, "dipole_D": 0.06, "starts_tried": 7}, {"distance_Å": 0.4, "screening": 0.101, "electrons": "23 σ, 24 π, 8 δ", "spin": 1, "S²": 0.75, "highest_filled_level_eV": -2.66, "dipole_D": 0.04, "starts_tried": 7}, {"distance_Å": 0.45, "screening": 0.0818, "electrons": "24 σ, 23 π, 8 δ", "spin": 1, "S²": 0.75, "highest_filled_level_eV": -5.1, "dipole_D": 0.4, "next_configuration_eV": 0.54, "starts_tried": 8}, {"distance_Å": 0.5, "screening": 0.0661, "electrons": "24 σ, 23 π, 8 δ", "spin": 1, "S²": 0.75, "highest_filled_level_eV": -4.43, "dipole_D": 0.46, "starts_tried": 8}, {"distance_Å": 0.6, "screening": 0.0455, "electrons": "24 σ, 23 π, 8 δ", "spin": 1, "S²": 0.75, "highest_filled_level_eV": -4.47, "dipole_D": 1.04, "next_configuration_eV": 0.61, "starts_tried": 8}, {"distance_Å": 0.7, "screening": 0.0335, "electrons": "24 σ, 24 π, 7 δ", "spin": 1, "S²": 0.75, "highest_filled_level_eV": -4.59, "dipole_D": 0.76, "starts_tried": 9}, {"distance_Å": 0.8, "screening": 0.0254, "electrons": "24 σ, 24 π, 7 δ", "spin": 1, "S²": 0.75, "highest_filled_level_eV": -3.08, "dipole_D": 0.6, "starts_tried": 16}, {"distance_Å": 0.9, "screening": 0.0194, "electrons": "24 σ, 24 π, 7 δ", "spin": 1, "S²": 0.75, "highest_filled_level_eV": -2.03, "dipole_D": 0.44, "spin_in_other_methods": {"Hartree–Fock": 3}, "next_configuration_eV": 0.45, "starts_tried": 18}, {"distance_Å": 1.0, "screening": 0.0146, "electrons": "25 σ, 24 π, 6 δ", "spin": 3, "S²": 3.75, "highest_filled_level_eV": -3.05, "dipole_D": 0.41, "next_configuration_eV": 0.91, "starts_tried": 18}, {"distance_Å": 1.1, "screening": 0.0111, "electrons": "25 σ, 24 π, 6 δ", "spin": 3, "S²": 3.75, "highest_filled_level_eV": -2.36, "dipole_D": 0.47, "spin_in_other_methods": {"ωB97M-V": 1, "CCSD(T)": 1}, "next_configuration_eV": 0.41, "starts_tried": 22}, {"distance_Å": 1.2, "screening": 0.00862, "electrons": "26 σ, 24 π, 5 δ", "spin": 1, "S²": 0.76, "highest_filled_level_eV": -2.43, "dipole_D": 0.58, "next_configuration_eV": 0.31, "starts_tried": 19}, {"distance_Å": 1.3, "screening": 0.0068, "electrons": "27 σ, 24 π, 4 δ", "spin": 1, "S²": 0.97, "highest_filled_level_eV": -3.14, "dipole_D": -0.35, "next_configuration_eV": 0.53, "starts_tried": 15}, {"distance_Å": 1.4, "screening": 0.0054, "electrons": "27 σ, 24 π, 4 δ", "spin": 1, "S²": 0.75, "highest_filled_level_eV": -2.95, "dipole_D": -0.44, "starts_tried": 14}, {"distance_Å": 1.5, "screening": 0.00425, "electrons": "27 σ, 24 π, 4 δ", "spin": 1, "S²": 0.75, "highest_filled_level_eV": -2.69, "dipole_D": -0.31, "starts_tried": 11}, {"distance_Å": 1.6, "screening": 0.00333, "electrons": "27 σ, 24 π, 4 δ", "spin": 1, "S²": 0.75, "highest_filled_level_eV": -2.52, "dipole_D": -0.02, "starts_tried": 8}, {"distance_Å": 1.8, "screening": 0.002, "electrons": "27 σ, 24 π, 4 δ", "spin": 1, "S²": 0.75, "highest_filled_level_eV": -2.36, "dipole_D": 0.03, "starts_tried": 8}, {"distance_Å": 2.0, "screening": 0.00116, "electrons": "27 σ, 24 π, 4 δ", "spin": 1, "S²": 0.75, "highest_filled_level_eV": -2.31, "dipole_D": -0.41, "starts_tried": 8}, {"distance_Å": 2.2, "screening": 0.000652, "electrons": "27 σ, 24 π, 4 δ", "spin": 1, "S²": 0.75, "highest_filled_level_eV": -2.29, "dipole_D": -0.99, "starts_tried": 8}, {"distance_Å": 2.4, "screening": 0.000358, "electrons": "27 σ, 24 π, 4 δ", "spin": 1, "S²": 0.75, "highest_filled_level_eV": -2.29, "dipole_D": -1.46, "starts_tried": 8}, {"distance_Å": 2.6, "screening": 0.000194, "electrons": "27 σ, 24 π, 4 δ", "spin": 1, "S²": 0.75, "highest_filled_level_eV": -2.3, "dipole_D": -1.75, "starts_tried": 8}, {"distance_Å": 2.8, "screening": 0.000105, "electrons": "27 σ, 24 π, 4 δ", "spin": 1, "S²": 0.75, "highest_filled_level_eV": -2.31, "dipole_D": -1.87, "starts_tried": 8}, {"distance_Å": 3.0, "screening": 5.85e-05, "electrons": "27 σ, 24 π, 4 δ", "spin": 1, "S²": 0.75, "highest_filled_level_eV": -2.33, "dipole_D": -1.85, "starts_tried": 8}, {"distance_Å": 3.25, "screening": 3.06e-05, "electrons": "27 σ, 24 π, 4 δ", "spin": 1, "S²": 0.75, "highest_filled_level_eV": -2.35, "dipole_D": -1.7, "starts_tried": 8}, {"distance_Å": 3.5, "screening": 1.81e-05, "electrons": "27 σ, 24 π, 4 δ", "spin": 1, "S²": 0.75, "highest_filled_level_eV": -2.38, "dipole_D": -1.48, "starts_tried": 8}]}, "convergence_with_the_basis": [{"distance_Å": 0.35, "r²SCAN_eV": {"double_zeta": 3369.6, "triple_zeta": 3342.1, "quadruple_zeta": 3339.7}, "triple_over_quadruple_in_%": 0.1}, {"distance_Å": 0.8, "r²SCAN_eV": {"double_zeta": 308.2, "triple_zeta": 304.5, "quadruple_zeta": 303.9}, "triple_over_quadruple_in_%": 0.2}, {"distance_Å": 1.5, "r²SCAN_eV": {"double_zeta": 27.49, "triple_zeta": 27.17, "quadruple_zeta": 27.1}, "triple_over_quadruple_in_%": 0.3}, {"distance_Å": 2.2, "r²SCAN_eV": {"double_zeta": 2.871, "triple_zeta": 2.844, "quadruple_zeta": 2.835}, "triple_over_quadruple_in_%": 0.3}], "against_VASP": {"about": "How close VASP's PAW files can come. These are other runs than those above: r²SCAN without spin and with Fermi smearing of 0.3 eV, for the pair and its atoms, so that both codes treat spin and occupations alike. The values are free energies. VASP had its PBE-made files, a cubic box of 11 Å and the stated cutoff. Its error is against PySCF with all electrons, and includes those of its frozen cores, its overlapping spheres, its cutoff and its box, and that of PySCF's basis. The box's reached 3.5% in tests with Cs, at 3 eV. VASP's error is given as a percentage only where the all-electron repulsion is over 3 eV. A null is a run that didn't converge or finish, as VASP's may not where its spheres overlap far.", "values": [{"distance_Å": 0.9, "all_electrons_eV": 206.3, "VASP_eV": {"Ar and Rb_pv at 400 eV": 145.2, "Ar and Rb_sv at 400 eV": 188.1, "Ar_GW and Rb_sv_GW at 900 eV": 206.3}, "error_in_%": {"Ar and Rb_pv at 400 eV": -29.6, "Ar and Rb_sv at 400 eV": -8.8, "Ar_GW and Rb_sv_GW at 900 eV": 0.0}}, {"distance_Å": 1.0, "all_electrons_eV": 140.4, "VASP_eV": {"Ar and Rb_pv at 400 eV": 106.0, "Ar and Rb_sv at 400 eV": 135.3, "Ar_GW and Rb_sv_GW at 900 eV": 143.8}, "error_in_%": {"Ar and Rb_pv at 400 eV": -24.5, "Ar and Rb_sv at 400 eV": -3.7, "Ar_GW and Rb_sv_GW at 900 eV": 2.4}}, {"distance_Å": 1.1, "all_electrons_eV": 96.73, "VASP_eV": {"Ar and Rb_pv at 400 eV": 80.01, "Ar and Rb_sv at 400 eV": 97.6, "Ar_GW and Rb_sv_GW at 900 eV": 100.4}, "error_in_%": {"Ar and Rb_pv at 400 eV": -17.3, "Ar and Rb_sv at 400 eV": 0.9, "Ar_GW and Rb_sv_GW at 900 eV": 3.7}}, {"distance_Å": 1.2, "all_electrons_eV": 68.66, "VASP_eV": {"Ar and Rb_pv at 400 eV": 62.45, "Ar and Rb_sv at 400 eV": 71.42, "Ar_GW and Rb_sv_GW at 900 eV": 71.34}, "error_in_%": {"Ar and Rb_pv at 400 eV": -9.0, "Ar and Rb_sv at 400 eV": 4.0, "Ar_GW and Rb_sv_GW at 900 eV": 3.9}}, {"distance_Å": 1.3, "all_electrons_eV": 50.21, "VASP_eV": {"Ar and Rb_pv at 400 eV": 50.0, "Ar and Rb_sv at 400 eV": 52.93, "Ar_GW and Rb_sv_GW at 900 eV": 51.98}, "error_in_%": {"Ar and Rb_pv at 400 eV": -0.4, "Ar and Rb_sv at 400 eV": 5.4, "Ar_GW and Rb_sv_GW at 900 eV": 3.5}}, {"distance_Å": 1.4, "all_electrons_eV": 37.0, "VASP_eV": {"Ar and Rb_pv at 400 eV": 39.82, "Ar and Rb_sv at 400 eV": 39.11, "Ar_GW and Rb_sv_GW at 900 eV": 38.02}, "error_in_%": {"Ar and Rb_pv at 400 eV": 7.6, "Ar and Rb_sv at 400 eV": 5.7, "Ar_GW and Rb_sv_GW at 900 eV": 2.7}}, {"distance_Å": 1.5, "all_electrons_eV": 27.2, "VASP_eV": {"Ar and Rb_pv at 400 eV": 30.87, "Ar and Rb_sv at 400 eV": 28.58, "Ar_GW and Rb_sv_GW at 900 eV": 27.62}, "error_in_%": {"Ar and Rb_pv at 400 eV": 13.5, "Ar and Rb_sv at 400 eV": 5.1, "Ar_GW and Rb_sv_GW at 900 eV": 1.6}}, {"distance_Å": 1.6, "all_electrons_eV": 19.98, "VASP_eV": {"Ar and Rb_pv at 400 eV": 23.39, "Ar and Rb_sv at 400 eV": 20.81, "Ar_GW and Rb_sv_GW at 900 eV": 20.07}, "error_in_%": {"Ar and Rb_pv at 400 eV": 17.1, "Ar and Rb_sv at 400 eV": 4.2, "Ar_GW and Rb_sv_GW at 900 eV": 0.5}}, {"distance_Å": 1.8, "all_electrons_eV": 10.65, "VASP_eV": {"Ar and Rb_pv at 400 eV": 12.71, "Ar and Rb_sv at 400 eV": 10.93, "Ar_GW and Rb_sv_GW at 900 eV": 10.63}, "error_in_%": {"Ar and Rb_pv at 400 eV": 19.3, "Ar and Rb_sv at 400 eV": 2.6, "Ar_GW and Rb_sv_GW at 900 eV": -0.3}}, {"distance_Å": 2.0, "all_electrons_eV": 5.543, "VASP_eV": {"Ar and Rb_pv at 400 eV": 6.537, "Ar and Rb_sv at 400 eV": 5.631, "Ar_GW and Rb_sv_GW at 900 eV": 5.524}, "error_in_%": {"Ar and Rb_pv at 400 eV": 17.9, "Ar and Rb_sv at 400 eV": 1.6, "Ar_GW and Rb_sv_GW at 900 eV": -0.3}}, {"distance_Å": 2.2, "all_electrons_eV": 2.815, "VASP_eV": {"Ar and Rb_pv at 400 eV": 3.245, "Ar and Rb_sv at 400 eV": 2.83, "Ar_GW and Rb_sv_GW at 900 eV": 2.792}}]}, "run_times": ["a free atom's levels in PySCF, in r²SCAN and then Hartree–Fock, to choose its frozen core, 2 runs (1 atoms): 3 to 5 s each on 16 vCPUs (AMD EPYC).", "all-electron runs of a free atom in PySCF: a search of its configurations in r²SCAN, and then LDA, PBE0, ωB97M-V, Hartree–Fock, MP2 and CCSD(T), 2 runs (1 atoms): 6 to 39 s each on 16 vCPUs (AMD EPYC, Intel Xeon).", "all-electron runs of the pair at each distance in PySCF: a search of its configurations in r²SCAN, and then LDA, PBE0, ωB97M-V, Hartree–Fock, MP2 and CCSD(T) (2 atoms): 2,259 s on 32 vCPUs (AMD EPYC).", "a search of the pair's configurations, in all-electron Hartree–Fock in PySCF (2 atoms): 662 s on 16 vCPUs (Intel Xeon).", "all-electron r²SCAN single points without spin in PySCF, of the pair and its atoms (2 atoms): 55 s on 16 vCPUs (AMD EPYC)."]}